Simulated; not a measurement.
{"fragment": "Al(CH3)3Cl", "formula": "AlC3H9Cl", "face": "Ni₂Al₃(10-11)", "about": "Part of a network of reactions for the thermal atomic layer deposition of Ni2Al3 on itself. The slab was cut from the crystal at rev-vdW-DF2's lattice (a = 4.023, c = 4.895 Å), and is 8.5 Å thick, with its lowest 56% of atoms held and Al outermost. In rev-vdW-DF2 it had the lowest surface energy of 27 endings of 9 low-index faces that aren't polar, each in its smallest cell, at chemical potentials midway between those of the film's equilibria with its two neighbouring solids. In rev-vdW-DF2's tests of this slab with Cl, CO and an adatom, a finer k-mesh than the energies' moved an energy of adsorption by up to 0.01 eV (0.9%), a wider cell (where the site was the same) by 0.01 eV (0.9%), and more held layers by 0.04 eV (2.9%), where the percentages are of those energies' mean size.", "method": "Plane-wave PAW DFT. rev-vdW-DF2 made the structures and vibrations, from starts that learned potentials proposed, and r²SCAN+rVV10, optB88-vdW and RPBE are single points on those structures. optB88-vdW is close kin to rev-vdW-DF2, so their agreement shows little, and RPBE has no dispersion, so it binds large fragments too weakly. A star marks what is adsorbed. Each fragment is alone in its cell on a clean face, where a film that grows is crowded and rough. Energies are electronic, with no zero-point energy unless they say so. The slab is Al60Ni30, with its lowest 50 atoms held, in a cell of 1.21 nm² by 27.5 Å, with a dipole correction. Its k-mesh is 2×2 shifted for structures and 3×3 for energies, which are extrapolated from a Gaussian smearing of 0.2 eV. Each energy had a search for lower electronic states. rev-vdW-DF2's also tested for a magnet, and the other methods have spin only where it found one. Free molecules and solids were relaxed in rev-vdW-DF2 too, in cells and meshes of their own, and each method has one cutoff for them and the slab. Atoms count as bonded within 1.22 times the sum of their covalent radii plus 0.1 Å, and hollows of different stacking aren't told apart. Wavenumbers are with the slab held still, so by the reduced mass the stretch of a bond to one of its atoms is too low, by up to about half where that atom is much the lighter.", "search": "The learned potential PET-MAD relaxed 112 starts, which were made by docking it at random sites. It then tried 96 changes to the lowest. Another learned potential relaxed 144 more starts. DFT relaxed 5 of the proposed structures.", "known_errors": ["Against 9 binding energies of H, O and small molecules on Ru, Rh and Ir, derived from measurements, the mean absolute error was 0.33 eV (29% of the mean size) in rev-vdW-DF2, 0.49 (43%) in r²SCAN+rVV10, 0.33 (29%) in optB88-vdW and 0.29 (25%) in RPBE. In rev-vdW-DF2, all of them were too strong. RPBE's error is mostly that of NH₃ and two alkanes, which it binds too weakly or not at all. In rev-vdW-DF2, 7 differences between them of over 0.2 eV (0.61 on average) were 25% off, and 100% had the right sign. So rev-vdW-DF2 missed our pass mark (0.2 eV and 25%, with differences under 50% off and 85% right in sign). Trends between faces are barely tested. No measured case had a halogen, a precursor or a large ligand, or was on Mo or a compound.", "In all 26 whole reactions that were checked against tabulated enthalpies (of metal halides, carbonyls and RuO₄), all four methods put the way from the gaseous precursor to the film too far uphill, by a mean 1.6 to 1.9 eV a molecule (47% to 57% of the mean size). Their spread doesn't show this error, and how it's shared among the steps is unknown.", "A random 75 early fragments were searched again, about three times as hard and from another seed. In rev-vdW-DF2 that found a state over 0.1 eV lower (3% of a mean formation energy) in 6 of them, by at most 0.8 eV. The larger ones among them had had about 50 to 65 starts on PET-MAD, where later ones have 112."], "first_starts_that_became_something_else_on_PET-MAD": {"Al(CH3)2Cl* + CH3*": 37, "Al(CH3)3* + Cl*": 12, "Al(CH3)Cl* + 2 CH3*": 1}, "formation_energy_eV": {"reaction": "Al(solid) + 3 CH4(g) + HCl(g) → Al(CH3)3Cl* + 2 H2(g)", "rev-vdW-DF2": -0.91, "r²SCAN+rVV10": -0.98, "optB88-vdW": -1.24, "RPBE": 0.15, "range": "1.39 eV, 170% of their mean size (0.33 eV without RPBE)", "signs": "differ, but only by RPBE's"}, "in_rev-vdW-DF2": {"bonded": "C to 1 Al; Cl to 1 Al", "bonds_to_the_slab_Å": {"C6–Al(s)": [2.08], "Cl14–Al(s)": [2.48]}, "own_bonds_Å": {"Al1–C2": 1.96, "Al1–C6": 2.33, "Al1–C10": 1.95, "Al1–Cl14": 2.31}, "bader_charge_e": -0.9, "bader_charges_e": {"Al1": 2.27, "C2": -0.73, "C6": -0.82, "C10": -0.72, "Cl14": -0.89}, "work_function_eV": {"clean": 3.87, "with_it": 3.74}, "largest_move_of_a_slab_atom_Å": 0.4, "structure_Å": "Al1 0.00 0.00 3.88; C2 -1.08 -1.58 4.27; H3 -1.88 -1.34 4.99; H4 -0.48 -2.39 4.71; H5 -1.57 -1.98 3.37; C6 1.58 -0.64 2.29; H7 1.43 0.45 2.29; H8 0.69 -1.29 2.35; H9 2.39 -0.96 2.97; C10 0.96 1.13 5.15; H11 1.70 0.54 5.72; H12 0.28 1.59 5.88; H13 1.50 1.95 4.64; Cl14 -1.27 1.41 2.55; Al(s) 1.84 -0.95 0.25; Al(s) -1.59 0.97 0.14"}, "doubts": ["Some of these results are doubtful; see the notes after them."], "notes_on_the_results": {"doubts": ["In DFT 3 of its 5 starts didn't stay whole, and the lowest of those became Al(CH3)2Cl* + CH3*, so this minimum may be a high and short-lived one, whose energy is no guide to how strongly the face binds it."]}, "run_times": ["a search for a fragment's poses with the learned potential PET-MAD (104 atoms): 1,334 s on 16 vCPUs (Intel Xeon).", "relaxations with a learned potential, and not DFT (104 atoms): 34 s on one shared H100.", "rev-vdW-DF2 relaxation of a slab, 6 runs (90 to 104 atoms): 31 to 634 s each on 16 vCPUs (AMD EPYC, Intel Xeon).", "rev-vdW-DF2 single point on a slab, with a search for lower electronic states, 3 runs (90 to 104 atoms): 22 to 623 s each on 16 vCPUs (AMD EPYC, Intel Xeon).", "r²SCAN+rVV10 single point on a slab, with a search for lower electronic states, 2 runs (90 to 104 atoms): 145 to 209 s each on 16 vCPUs (AMD EPYC, Intel Xeon).", "optB88-vdW single point on a slab, with a search for lower electronic states, 2 runs (90 to 104 atoms): 123 to 194 s each on 16 vCPUs (Intel Xeon).", "RPBE single point on a slab, with a search for lower electronic states, 2 runs (90 to 104 atoms): 76 to 205 s each on 16 vCPUs (Intel Xeon).", "rev-vdW-DF2 force constants of an adsorbate by finite differences in the DFT code, 3 runs (104 atoms): 423 to 1,002 s each on 16 vCPUs (AMD EPYC, Intel Xeon)."]}